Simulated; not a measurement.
{"formula": "Al2CO", "space_group": "Pna2_1", "property": "Raman spectrum", "method": {"name": "harmonic modes at Γ, from force constants, Born charges and Raman tensors by perturbation theory in r²SCAN, with Placzek's formula for a powder's areas at 532 nm and 300 K, off resonance", "program": "The DFT code, with our own scripts for the modes, their symmetries and their areas", "known_error": "In our tests on 40 insulators, half of 110 measured Raman lines were met within 1.4%, and nine in ten within 7%; the line of largest area was the one that is measured strongest in 8 of 10 crystals (whose spectra we took from memory), and no efficiency was set against a measured one."}, "notes": ["Strongest means of largest area. Widths aren't calculated, and a narrow line may stand taller.", "Only a few kinds of bond are examined in naming a mode's motion, so it may also stretch others.", "Stability away from Γ wasn't calculated.", "The remaining notes are on the crystal's structure and ground state.", "The gap in r²SCAN is typically 20 to 30% too narrow, by our tests."], "structure": {"cell": {"a": 5.603, "b": 6.259, "c": 5.073}, "sites": [["Al", "4a", 0.0771, 0.1336, 0], ["Al", "4a", 0.0805, 0.618, 0.0049], ["C", "4a", 0.1015, 0.6236, 0.3842], ["O", "4a", 0.0795, 0.1239, 0.3819]], "relaxed_in": "r²SCAN", "starting_structure": "a calculated one from the Alexandria database"}, "values": {"lines_allowed_by_symmetry": 45, "strongest_line_cm-1": 449, "strongest_line_percent_of_area": 34, "strongest_line_efficiency_1e-9_per_cm_per_sr": 250, "total_efficiency_1e-9_per_cm_per_sr": 740, "lines": [{"frequency_cm-1": 192, "symmetry": "B1", "area_percent_of_strongest": "<1", "kinetic_energy_and_motion": "Al 71%, O 15%"}, {"frequency_cm-1": 217, "symmetry": "A2", "area_percent_of_strongest": 2, "kinetic_energy_and_motion": "Al 72%"}, {"frequency_cm-1": 218, "symmetry": "A1", "area_percent_of_strongest": "<1", "kinetic_energy_and_motion": "Al 80%"}, {"frequency_cm-1": 266, "symmetry": "A2", "area_percent_of_strongest": "<1", "kinetic_energy_and_motion": "Al 81%, C 19%"}, {"frequency_cm-1": 269, "symmetry": "B1", "area_percent_of_strongest": 2, "kinetic_energy_and_motion": "Al 81%"}, {"frequency_cm-1": 272, "symmetry": "B2", "area_percent_of_strongest": 12, "kinetic_energy_and_motion": "Al 84%"}, {"frequency_cm-1": 273, "symmetry": "A1", "area_percent_of_strongest": 15, "kinetic_energy_and_motion": "Al 85%"}, {"frequency_cm-1": 274, "symmetry": "A2", "area_percent_of_strongest": "<1", "kinetic_energy_and_motion": "Al 87%"}, {"frequency_cm-1": 297, "symmetry": "A1", "area_percent_of_strongest": 3, "kinetic_energy_and_motion": "Al 84%"}, {"frequency_cm-1": 326, "symmetry": "B1", "area_percent_of_strongest": 2, "kinetic_energy_and_motion": "Al 83%; stretches Al–O"}, {"frequency_cm-1": 340, "symmetry": "A2", "area_percent_of_strongest": "<1", "kinetic_energy_and_motion": "Al 88%"}, {"frequency_cm-1": 343, "symmetry": "B2", "area_percent_of_strongest": 4, "kinetic_energy_and_motion": "Al 71%, O 24%; stretches Al–O"}, {"frequency_cm-1": 358, "symmetry": "B2", "area_percent_of_strongest": 4, "kinetic_energy_and_motion": "Al 93%"}, {"frequency_cm-1": 359, "symmetry": "A1", "area_percent_of_strongest": 12, "kinetic_energy_and_motion": "Al 91%"}, {"frequency_cm-1": 382, "symmetry": "A2", "area_percent_of_strongest": 19, "kinetic_energy_and_motion": "Al 55%, O 38%"}, {"frequency_cm-1": 394, "symmetry": "B1", "area_percent_of_strongest": "<1", "kinetic_energy_and_motion": "Al 67%, O 25%"}, {"frequency_cm-1": 398, "symmetry": "A1", "area_percent_of_strongest": 5, "kinetic_energy_and_motion": "O 91%; stretches Al–O"}, {"frequency_cm-1": 405, "symmetry": "B2", "area_percent_of_strongest": "<1", "kinetic_energy_and_motion": "Al 53%, O 46%"}, {"frequency_cm-1": 441, "symmetry": "B1", "area_percent_of_strongest": 14, "kinetic_energy_and_motion": "O 67%, Al 30%; stretches Al–O"}, {"frequency_cm-1": 443, "symmetry": "A2", "area_percent_of_strongest": 4, "kinetic_energy_and_motion": "O 66%, Al 32%; stretches Al–O"}, {"frequency_cm-1": 449, "symmetry": "A1", "area_percent_of_strongest": 100, "kinetic_energy_and_motion": "Al 93%"}, {"frequency_cm-1": 452, "symmetry": "B2", "area_percent_of_strongest": 17, "kinetic_energy_and_motion": "Al 91%"}, {"frequency_cm-1": 459, "symmetry": "A2", "area_percent_of_strongest": "<1", "kinetic_energy_and_motion": "O 57%, Al 40%; stretches Al–O"}, {"frequency_cm-1": 460, "symmetry": "B1", "area_percent_of_strongest": 7, "kinetic_energy_and_motion": "O 74%, Al 24%; stretches Al–O"}, {"frequency_cm-1": 468, "symmetry": "A1", "area_percent_of_strongest": 7, "kinetic_energy_and_motion": "O 87%; stretches Al–O"}, {"frequency_cm-1": 481, "symmetry": "B2", "area_percent_of_strongest": 6, "kinetic_energy_and_motion": "O 91%; stretches Al–O"}, {"frequency_cm-1": 483, "symmetry": "A2", "area_percent_of_strongest": 10, "kinetic_energy_and_motion": "O 55%, Al 40%; stretches Al–O"}, {"frequency_cm-1": 484, "symmetry": "A1", "area_percent_of_strongest": 6, "kinetic_energy_and_motion": "O 79%, Al 21%; stretches Al–O"}, {"frequency_cm-1": 497, "symmetry": "B2", "area_percent_of_strongest": 2, "kinetic_energy_and_motion": "O 79%, Al 20%; stretches Al–O"}, {"frequency_cm-1": 506, "symmetry": "A2", "area_percent_of_strongest": 15, "kinetic_energy_and_motion": "O 49%, Al 44%; stretches Al–O"}, {"frequency_cm-1": 513, "symmetry": "B1", "area_percent_of_strongest": "<1", "kinetic_energy_and_motion": "Al 75%, O 22%; stretches Al–O"}, {"frequency_cm-1": 516, "symmetry": "B1", "area_percent_of_strongest": "<1", "kinetic_energy_and_motion": "Al 52%, O 48%; stretches Al–O"}, {"frequency_cm-1": 566, "symmetry": "B2", "area_percent_of_strongest": "<1", "kinetic_energy_and_motion": "Al 75%, O 22%"}, {"frequency_cm-1": 722, "symmetry": "B2", "area_percent_of_strongest": 2, "kinetic_energy_and_motion": "C 88%; stretches Al–C"}, {"frequency_cm-1": 722, "symmetry": "A1", "area_percent_of_strongest": 6, "kinetic_energy_and_motion": "C 83%, Al 15%; stretches Al–C"}, {"frequency_cm-1": 725, "symmetry": "A2", "area_percent_of_strongest": "<1", "kinetic_energy_and_motion": "C 72%, Al 28%; stretches Al–C"}, {"frequency_cm-1": 765, "symmetry": "B1", "area_percent_of_strongest": 1, "kinetic_energy_and_motion": "C 85%; stretches Al–C"}, {"frequency_cm-1": 765, "symmetry": "A1", "area_percent_of_strongest": 3, "kinetic_energy_and_motion": "C 81%, Al 18%; stretches Al–C"}, {"frequency_cm-1": 781, "symmetry": "B2", "area_percent_of_strongest": 4, "kinetic_energy_and_motion": "C 83%, Al 16%; stretches Al–C"}, {"frequency_cm-1": 792, "symmetry": "A2", "area_percent_of_strongest": "<1", "kinetic_energy_and_motion": "C 76%, Al 20%; stretches Al–C"}, {"frequency_cm-1": 803, "symmetry": "B1", "area_percent_of_strongest": 1, "kinetic_energy_and_motion": "C 79%, Al 17%; stretches Al–C"}, {"frequency_cm-1": 820, "symmetry": "A1", "area_percent_of_strongest": 4, "kinetic_energy_and_motion": "C 74%, Al 26%; stretches Al–C"}, {"frequency_cm-1": 833, "symmetry": "B1", "area_percent_of_strongest": 1, "kinetic_energy_and_motion": "C 76%, Al 24%; stretches Al–C"}, {"frequency_cm-1": 857, "symmetry": "A2", "area_percent_of_strongest": 1, "kinetic_energy_and_motion": "C 87%; stretches Al–C"}, {"frequency_cm-1": 859, "symmetry": "B2", "area_percent_of_strongest": 1, "kinetic_energy_and_motion": "C 87%; stretches Al–C"}], "optical_modes_by_where_symmetry_allows_them": {"Raman": "12A2", "Raman and infrared": "11A1 + 11B1 + 11B2"}, "mean_electronic_permittivity": 4.92}, "ground_state": {"method": "r²SCAN", "program": "dft", "energy_above_hull_meV_per_atom": 82, "magnetic_order": "none"}, "notes_on_the_results": {"notes": ["In the vibration at 449 cm⁻¹, with the largest move of an atom taken as 0.1 Å, the first-order changes of length include +0.03 to +0.07 Å for Al–C (1.90 to 1.93 Å long, and changing most at 1.93) and −0.10 to +0.02 Å for Al–O (1.93 to 2.01 Å long, and changing most at 1.95).", "For the three strongest lines, the sites with at least 15% of the kinetic energy are: Al2 (52%) and Al1 (41%) in the A1 line at 449 cm⁻¹; O (38%), Al2 (29%) and Al1 (26%) in the A2 line at 382 cm⁻¹; Al2 (47%) and Al1 (45%) in the B2 line at 452 cm⁻¹. An element's sites are numbered in the structure's order.", "Polar modes are given at their transverse frequencies, with only the Raman area that is scattered within about 15 cm⁻¹ of those. Their longitudinal and oblique waves scatter at other frequencies, up to 960 cm⁻¹, and are left out of the lines, the total and the shares."]}, "run_times": {"this_property": ["r²SCAN DFPT Γ-point phonons, permittivity and Born charges with their ground state (16 atoms, 54 k-points, further k-points of its own for the field's response): 21 s on 16 vCPUs (AMD EPYC).", "r²SCAN DFPT Raman tensors and χ⁽²⁾ with their ground state (16 atoms, 3×3×3 k-mesh, 252-point k-mesh for the density and further k-points of its own for the field's response): 50 s on 16 vCPUs (AMD EPYC).", "Together these used 19 vCPU-minutes."]}}